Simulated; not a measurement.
{"formula": "PbTcO4I", "space_group": "C2/m", "property": "spin–orbit splittings at the band edges", "method": {"name": "r²SCAN with spin–orbit coupling", "program": "dft", "known_error": "In our tests on 11 semiconductors with no atom heavier than tellurium, r²SCAN's split-off energies were typically 5% under the measured ones (in Carrier and Wei, arXiv:cond-mat/0403409), while its gaps are usually too narrow, and its spin splittings have had only one test against measurement (Sakano et al., arXiv:1205.3005)."}, "notes": ["The bands, and so the gap, were made self-consistent with spin–orbit coupling, with no atom moved.", "The crystal has an inversion, which with time reversal keeps every level twofold, so no band's spins are split.", "Coordinates of k are in the reciprocal axes of the conventional cell.", "The remaining notes are on the crystal's structure and ground state.", "The gap in r²SCAN+rVV10 is typically 20 to 30% too narrow, by our tests."], "caution": "The crystal's structure or ground state is in some doubt; see the notes after the results.", "structure": {"cell": {"a": 11.31, "b": 7.705, "c": 7.585, "beta": 107.33}, "sites": [["Pb", "4i", 0.2165, 0, 0.1386], ["Tc", "4i", 0.3651, 0, 0.7468], ["O", "4i", 0.2975, 0, 0.5131], ["O", "4i", 0.4784, 0, 0.2073], ["O", "8j", 0.1804, 0.3204, 0.1531], ["I", "4i", 0.0235, 0, 0.7499]], "relaxed_in": "r²SCAN+rVV10", "starting_structure": "a calculated one from the Alexandria database"}, "values": {"r²SCAN_gap_without_the_coupling_eV": 1.36, "r²SCAN_gap_with_the_coupling_eV": 1.28, "valence_top_at": "near k = (0, 0.19, 0)", "conduction_bottom_at": "near k = (0.89, 0, 0.19)", "valence_spin_splitting_meV": 0, "valence_spin_splitting_coefficient_α_eV_Å": 0, "conduction_spin_splitting_meV": 0, "conduction_spin_splitting_coefficient_α_eV_Å": 0}, "ground_state": {"method": "r²SCAN+rVV10", "program": "dft", "energy_above_hull_meV_per_atom": 44, "magnetic_order": "none"}, "notes_on_the_results": {"notes": ["Without the coupling, neither edge is a threefold level that lies clear of the other bands, so no split-off energy is given.", "The remaining notes are on the crystal's structure and ground state.", "The crystal's strongest bonds, judged by their lengths, formed layers before its relaxation, and now form a three-dimensional network."]}, "run_times": {"this_property": ["r²SCAN single point (14 atoms, 30 k-points): 15 s on 4 vCPUs (Intel Xeon).", "r²SCAN single point (14 atoms, 144 k-points): 17 s on 16 vCPUs (Intel Xeon).", "r²SCAN single point with band energies, 2 runs (14 atoms, 30 k-points): 10 s (bands at 76 k-points) and 13 s (bands at 49 k-points) on 16 vCPUs (Intel Xeon).", "r²SCAN single point with band energies (14 atoms, 30 k-points, bands at 15 k-points): 23 s on 4 vCPUs (Intel Xeon).", "r²SCAN+SOC single point with band energies (14 atoms, 30 k-points, with a search for the band edges over many further k-points): 27 s on 16 vCPUs (Intel Xeon).", "Together these used 20 vCPU-minutes."]}}